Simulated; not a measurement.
{"formula": "Ba2NbWN5", "space_group": "Cmc2_1", "property": "phonon spectrum", "method": {"name": "harmonic phonons by finite displacements in r²SCAN", "program": "The DFT code for the forces and phonopy 4.13 for the dynamical matrices, with our own scripts for the force constants, their interpolation and the sums", "known_error": "In our tests of r²SCAN on insulators without moments, the highest optical frequency at Γ, without any longitudinal shift, was typically 1.3% from the measured one (91 crystals) and the entropy at 298 K 1.2% (62), with nine in ten within about 6 and 4%, but one soft polar mode was 30% too low. Those tests had phonopy's usual interpolation, and not this one, which hasn't been tested against measurement. It's least sure for the softest sound waves, which it can make too stiff or too soft, and so for the displacements, above all in layers, chains or molecules."}, "notes": ["The force constants are from frozen waves at 6 distinct wavevectors, on a superlattice that is at least 6 Å across. One further wave was calculated apart, and the interpolation doesn't use it.", "The LO–TO splitting is from Born charges and ε∞ found by perturbation theory with r²SCAN.", "The optical frequencies at Γ are without the shift of the longitudinal modes.", "On a superlattice under 10 Å across the displacements may be off by 5% or more, since it has few of the long waves on which they rest.", "The sums over the modes are given whether or not the crystal survives to each temperature, and leave out anharmonicity and thermal expansion.", "An instability between the calculated wavevectors could be missed, as could a weak one to a uniform strain.", "The Debye temperature is that of a Debye spectrum with the same mean frequency, and can lie far from the usual one, which rests on the sound waves.", "Wavevectors q are in the reciprocal axes of the conventional cell. After ≡ comes the shortest equivalent one.", "The values leave out spin–orbit coupling.", "The remaining notes are on the crystal's structure and ground state.", "The gap in r²SCAN is typically 20 to 30% too narrow, by our tests."], "structure": {"cell": {"a": 3.374, "b": 15.657, "c": 11.48}, "sites": [["Ba", "4a", 0, 0.1148, 0], ["Ba", "4a", 0, 0.1362, 0.3577], ["Nb", "4a", 0, 0.2155, 0.6429], ["W", "4a", 0, 0.4423, 0.2332], ["N", "4a", 0, 0.0366, 0.6557], ["N", "4a", 0, 0.2919, 0.0411], ["N", "4a", 0, 0.328, 0.2787], ["N", "4a", 0, 0.329, 0.6733], ["N", "4a", 0, 0.498, 0.3684]], "relaxed_in": "r²SCAN", "starting_structure": "a calculated one from the Alexandria database"}, "values": {"has_imaginary_modes": false, "highest_frequency_cm-1": 951, "optical_frequencies_at_gamma_cm-1": [48, 55, 60, 69, 78, 84, 86, 87, 87, 88, 96, 100, 101, 114, 117, 130, 130, 168, 170, 180, 195, 249, 254, 256, 264, 300, 312, 334, 334, 364, 364, 379, 380, 382, 392, 420, 435, 480, 491, 552, 581, 588, 614, 661, 662, 759, 760, 841, 848, 928, 947], "highest_longitudinal_frequency_at_gamma_cm-1": 951, "frequencies_at_zone_boundary_cm-1": {"q = (0, 0, 1/2)": [31, 31, 35, 35, 56, 56, 66, 66, 84, 84, 87, 87, 98, 98, 101, 101, 109, 109, 138, 138, 173, 173, 193, 193, 251, 251, 260, 260, 310, 310, 334, 334, 364, 364, 380, 380, 392, 392, 447, 447, 485, 485, 575, 575, 614, 614, 661, 661, 761, 761, 844, 844, 945, 945], "q = (1, 0, 0) ≡ (0, 1, 0)": [40, 45, 46, 48, 54, 61, 64, 67, 78, 82, 82, 88, 91, 95, 96, 97, 111, 123, 123, 131, 161, 173, 176, 200, 249, 253, 254, 257, 321, 325, 332, 334, 364, 365, 379, 380, 393, 407, 433, 435, 468, 507, 556, 557, 590, 609, 661, 662, 789, 799, 847, 884, 928, 947], "q = (1, 0, 1/2) ≡ (0, 1, 1/2)": [43, 43, 49, 49, 57, 57, 63, 63, 83, 83, 84, 84, 94, 94, 95, 95, 120, 120, 123, 123, 165, 165, 191, 191, 251, 251, 254, 254, 324, 324, 333, 333, 364, 364, 380, 380, 398, 398, 442, 442, 484, 484, 558, 558, 600, 600, 662, 662, 792, 792, 862, 862, 939, 939], "q = (1/2, 1/2, 0)": [58, 60, 74, 77, 84, 84, 102, 103, 117, 129, 132, 132, 141, 145, 147, 154, 156, 166, 184, 185, 197, 199, 211, 211, 245, 254, 278, 280, 331, 332, 347, 347, 376, 377, 404, 410, 434, 442, 450, 452, 502, 503, 523, 526, 568, 568, 695, 697, 780, 790, 821, 822, 945, 949], "q = (1/2, 1/2, 1/2)": [59, 59, 75, 75, 85, 85, 102, 102, 124, 124, 132, 132, 140, 140, 151, 151, 165, 165, 183, 183, 197, 197, 211, 211, 250, 250, 279, 279, 330, 330, 348, 348, 376, 376, 406, 406, 439, 439, 451, 451, 503, 503, 525, 525, 567, 567, 696, 696, 785, 785, 822, 822, 947, 947]}, "dispersion_cm-1": {"(ζ, 0, 0)": {"ζ = 0": [0, 0, 0, 48, 55, 60, 76, 77, 84, 86, 87, 87, 96, 99, 101, 113, 114, 117, 129, 131, 168, 170, 180, 195, 254, 256, 264, 284, 300, 312, 334, 338, 364, 369, 379, 382, 392, 420, 435, 480, 481, 491, 552, 581, 588, 614, 661, 759, 760, 785, 841, 848, 928, 947], "ζ = 1/2*": [58, 60, 74, 77, 84, 85, 102, 103, 116, 129, 132, 134, 142, 142, 148, 155, 156, 166, 182, 187, 198, 198, 211, 211, 246, 254, 279, 279, 331, 332, 347, 347, 377, 377, 404, 410, 436, 439, 451, 452, 502, 503, 523, 526, 567, 568, 695, 697, 780, 790, 822, 822, 945, 949], "ζ = 1": [40, 45, 46, 48, 54, 61, 64, 67, 78, 82, 82, 88, 91, 95, 96, 97, 111, 123, 123, 131, 161, 173, 176, 200, 249, 253, 254, 257, 321, 325, 332, 334, 364, 365, 379, 380, 393, 407, 433, 435, 468, 507, 556, 557, 590, 609, 661, 662, 789, 799, 847, 884, 928, 947]}, "(0, ζ, 0)": {"ζ = 0": [0, 0, 0, 48, 55, 60, 69, 77, 84, 86, 87, 88, 93, 96, 100, 106, 114, 125, 130, 131, 170, 173, 180, 201, 249, 254, 256, 265, 300, 316, 334, 334, 364, 364, 379, 380, 382, 420, 422, 441, 480, 491, 552, 584, 588, 618, 661, 662, 759, 798, 841, 886, 928, 951], "ζ = 1/2*": [27, 28, 39, 52, 53, 59, 66, 69, 76, 84, 86, 86, 95, 97, 98, 104, 112, 124, 128, 131, 166, 171, 178, 201, 249, 254, 255, 261, 311, 321, 333, 334, 364, 365, 379, 380, 388, 412, 428, 439, 472, 501, 553, 571, 590, 612, 661, 662, 776, 799, 844, 885, 928, 949], "ζ = 1": [40, 45, 46, 48, 54, 61, 64, 67, 78, 82, 82, 88, 91, 95, 96, 97, 111, 123, 123, 131, 161, 173, 176, 200, 249, 253, 254, 257, 321, 325, 332, 334, 364, 365, 379, 380, 393, 407, 433, 435, 468, 507, 556, 557, 590, 609, 661, 662, 789, 799, 847, 884, 928, 947]}, "(0, 0, ζ)": {"ζ = 0": [0, 0, 0, 48, 55, 60, 69, 78, 84, 86, 87, 88, 89, 96, 100, 101, 114, 117, 129, 143, 168, 179, 189, 195, 249, 254, 258, 264, 307, 312, 334, 334, 364, 364, 379, 380, 391, 392, 435, 454, 480, 497, 566, 581, 614, 614, 661, 662, 760, 762, 841, 848, 944, 947], "ζ = 1/4*": [17, 19, 29, 43, 49, 62, 68, 76, 81, 86, 87, 88, 92, 96, 99, 104, 111, 113, 133, 142, 169, 177, 190, 195, 250, 253, 258, 263, 308, 311, 334, 334, 364, 364, 379, 380, 391, 392, 439, 453, 481, 492, 569, 579, 614, 614, 661, 661, 760, 761, 842, 847, 944, 946], "ζ = 1/2": [31, 31, 35, 35, 56, 56, 66, 66, 84, 84, 87, 87, 98, 98, 101, 101, 109, 109, 138, 138, 173, 173, 193, 193, 251, 251, 260, 260, 310, 310, 334, 334, 364, 364, 380, 380, 392, 392, 447, 447, 485, 485, 575, 575, 614, 614, 661, 661, 761, 761, 844, 844, 945, 945]}}, "density_of_states": {"bin_width_cm-1": 50, "percent_of_modes": [2, 16, 16, 10, 4, 4, 7, 6, 6, 4, 5, 4, 0, 2, 2, 4, 3, 1, 4]}, "mean_frequency_cm-1": 339, "mean_frequency_by_element_cm-1": {"Ba": 104, "Nb": 222, "W": 191, "N": 485}, "debye_temperature_of_the_mean_frequency_K": 650, "widest_gap_cm-1": 43, "branch_groups": [{"branches": 24, "range_cm-1": [0, 212], "kinetic_energy_percent": {"Ba": 49, "W": 20, "Nb": 19, "N": 11}}, {"branches": 8, "range_cm-1": [241, 351], "kinetic_energy_percent": {"N": 87}}, {"branches": 14, "range_cm-1": [364, 618], "kinetic_energy_percent": {"N": 92}}, {"branches": 4, "range_cm-1": [661, 799], "kinetic_energy_percent": {"N": 92}}, {"branches": 2, "range_cm-1": [821, 886], "kinetic_energy_percent": {"N": 90}}, {"branches": 2, "range_cm-1": [927, 951], "kinetic_energy_percent": {"N": 96}}], "zero_point_energy_meV_per_atom": 63.0, "vibrational_free_energy_meV_per_atom": {"50 K": 63, "100 K": 60, "200 K": 47, "298 K": 26, "600 K": -74, "1000 K": -263}, "vibrational_entropy_J_per_K_mol_atoms": {"50 K": 2.7, "100 K": 7.8, "200 K": 16.9, "298 K": 23.9, "600 K": 39.0, "1000 K": 51.1}, "isochoric_heat_capacity_J_per_K_mol_atoms": {"50 K": 5.0, "100 K": 10.1, "200 K": 16.1, "298 K": 19.4, "600 K": 23.1, "1000 K": 24.2}, "isochoric_specific_heat_at_298_K_J_per_g_K": 0.28, "mean_on_site_force_constant_N_per_m": {"Ba": 105, "Nb": 412, "W": 761, "N": 236}, "rms_displacement_along_one_axis_at_298_K_Å": {"Ba": 0.091, "Nb": 0.075, "W": 0.067, "N": 0.091}, "rms_displacement_along_one_axis_at_0_K_Å": {"Ba": 0.037, "Nb": 0.035, "W": 0.028, "N": 0.058}, "rms_displacement_by_axis_at_298_K_Å": {"Ba": {"a": 0.075, "b": 0.097, "c": 0.098}, "Nb": {"a": 0.074, "b": 0.071, "c": 0.079}, "W": {"a": 0.058, "b": 0.071, "c": 0.071}, "N": {"a": 0.087, "b": 0.093, "c": 0.091}}}, "ground_state": {"method": "r²SCAN", "program": "dft", "energy_above_hull_meV_per_atom": 32, "magnetic_order": "none"}, "notes_on_the_results": {"notes": ["For the interpolation, each force constant, apart from the dipoles' part, which is summed by Ewald's method, is shared among its pair's periodic images, with weights that fall as the seventh power of their distance, and the shares are then adjusted to meet Born and Huang's conditions of rotational invariance and zero stress. That leaves the modes at the superlattice's own wavevectors as they were calculated.", "Calculated apart, the lowest mode is 45 cm⁻¹ at q = (1/8, 7/8, 0), where the interpolation gives 32.", "The zone's boundary is listed only where a wave doubles the cell. The softest mode there has 46% of its kinetic energy on Ba, 28% on W, 16% on Nb and 10% on N, and moves the atoms mostly along a.", "The dispersion's lines are in the reciprocal axes of the conventional cell, and run from Γ up to the wave that doubles the primitive cell. A point with * is interpolated, which is least sure for the lowest branches, and can make a real mode imaginary, or an imaginary one real. At ζ = 0 the longitudinal modes have their shift for that direction. On a superlattice under 10 Å across, a low mode with * can be off by half or more, as one was in our test of HfVGe."]}, "run_times": {"this_property": ["r²SCAN single point (18 atoms, 80 k-points): 38 s on 4 vCPUs (Intel Xeon).", "r²SCAN single point, 172 runs: from 8 s (18 atoms, 80 k-points) to 4.9 min (144 atoms, 18 k-points) on 16 vCPUs, summing to 2.2 h.", "r²SCAN DFPT permittivity and Born charges with their ground state (18 atoms, 81 k-points, further k-points of its own for the field's response): 42 s on 16 vCPUs (Intel Xeon).", "phonopy, phonon spectrum and thermal properties from given force constants (18 atoms): 4 s on 4 vCPUs (AMD EPYC).", "phonopy, phonon spectrum and thermal properties from given force constants (18 atoms): 38 s on 1 vCPU (Intel Xeon).", "phonopy, phonon density of states from given force constants (18 atoms): 11 s on 1 vCPU (Intel Xeon).", "phonopy, phonon dispersion from given force constants (18 atoms): 1 s on 1 vCPU (Intel Xeon).", "Together these used 35 vCPU-hours."]}}